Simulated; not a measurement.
{"formula": "SrNiCoF6", "space_group": "P-31c", "property": "band gap and magnetic moments under pressure", "method": {"name": "r²SCAN+U (U = 2.4 eV on Ni and 2.3 eV on Co), from cells of slightly less and more volume with the shape and atoms relaxed, at 0 K", "program": "dft", "known_error": "In our tests of r²SCAN on nine mostly stiff crystals without moments, the gap's dE/d ln V was on average 1.0 eV from the measured one and its dE/dP 7 meV per GPa, though a soft crystal's error per GPa can be many times that, and those tests say nothing of a magnet's slopes."}, "notes": ["The remaining notes are on the crystal's structure and ground state.", "In our tests on five chlorides and bromides, the gap in r²SCAN with a U was up to 1.5 eV too narrow. We have tested no fluoride, whose gap may be several eV too narrow.", "r²SCAN+U can choose the wrong magnetic order, or give one to a crystal that really has none."], "caution": "Some of these results are doubtful; see the notes after them.", "values": {"gap_slope_with_pressure_meV_per_GPa": -10.3, "gap_slope_with_log_volume_eV": 0.78, "least_direct_gap_slope_with_log_volume_eV": 0.8, "log_moment_slope_with_log_volume": -0.01, "hydrostatic_bulk_modulus_GPa": 75.9}, "structure": {"cell": {"a": 5.31, "c": 10.403}, "sites": [["Sr", "2b", 0, 0, 0], ["Ni", "2c", "1/3", "2/3", 0.25], ["Co", "2d", "2/3", "1/3", 0.25], ["F", "12i", 0.0049, 0.363, 0.1441]], "relaxed_in": "r²SCAN+U (U = 2.4 eV on Ni and 2.3 eV on Co)", "starting_structure": "a calculated one from the Alexandria database"}, "ground_state": {"method": "r²SCAN+U", "program": "dft", "energy_above_hull_meV_per_atom": 21, "band_gap_eV": 4.08, "magnetic_order": "ferromagnetic", "kind_of_order_is_decided_in_this_method": false}, "notes_on_the_results": {"notes": ["With 2% less and more volume (steps of 0.02 in ln V), and the shape and atoms relaxed, in the same magnetic order, the pressure changes by +1.57 and −1.46 GPa, which is a bulk modulus of 75.9 GPa. Each 1% of volume changes a by 0.23% and c by 0.54%.", "The r²SCAN+U gap changes by −16 meV when squeezed and by +15 meV when stretched, so dE/d ln V is 0.78 eV and dE/dP is −10.3 meV per GPa.", "The gap stays direct, so the least direct gap has nearly the same slope.", "The integral of the spin density's size, which is 0.56 μB per atom, changes by +0.01% when squeezed and by −0.01% when stretched, so d ln m/d ln V is −0.01. The net moment doesn't change.", "A slope of under 1 eV in the volume is within the method's error, so even its sign is unsure.", "The remaining notes are on the crystal's structure and ground state.", "The magnetic order is undecided, since the lowest states are too close to rank with confidence."]}, "run_times": {"this_property": ["r²SCAN+U relaxation in a fixed cell, 7 runs (18 atoms, 196 k-points, spin-polarised): from 15 s (1 step) to 28 s (4 steps) on 16 vCPUs, summing to 2.5 min.", "r²SCAN+U single point with band energies, 3 runs (18 atoms, 196 k-points, bands at 33 k-points, spin-polarised): 18 to 20 s each on 16 vCPUs (AMD EPYC), summing to 57 s.", "Together these used 56 vCPU-minutes."]}}